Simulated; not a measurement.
{"formula": "Ba2Zn2SnAs4", "space_group": "C2/m", "property": "plasma frequency and Fermi velocity", "method": {"name": "r²SCAN+rVV10", "program": "The DFT code and BoltzTraP2 26.3.1", "known_error": "In our tests on 28 metals, its plasma frequencies missed the measured ones by 13% in the median and were mostly too high, most of all in the magnets Fe and FeSn, at 1.7 and 2.6 times the measured."}, "notes": ["BoltzTraP2 interpolated the bands from 15281 irreducible k-points. The sums over the Fermi surface are at 300 K, without spin–orbit coupling. The plasma frequency is Drude's, unscreened. All electrons are taken to have one mean free path λ, which isn't calculated. Correlations that make electrons heavier are left out."], "caution": "Some of these results are doubtful; see the notes after them.", "values": {"plasma_frequency_eV": 1.05, "rms_fermi_velocity_1e5_m_per_s": 4.36, "resistivity_times_mean_free_path_1e-16_ohm_m2": 264, "lowest_plasma_frequency_eV": 0.41, "highest_plasma_frequency_eV": 1.64, "resistivity_times_mean_free_path_along_best_axis_1e-16_ohm_m2": 135, "resistivity_times_mean_free_path_along_worst_axis_1e-16_ohm_m2": 901}, "structure": {"cell": {"a": 16.375, "b": 4.425, "c": 6.792, "beta": 112.01}, "sites": [["Ba", "4i", 0.145, 0, 0.5822], ["Zn", "4i", 0.3356, 0, 0.0285], ["Sn", "2a", 0, 0, 0], ["As", "4i", 0.1999, 0, 0.1624], ["As", "4i", 0.4937, 0, 0.3001]], "relaxed_in": "r²SCAN+rVV10", "starting_structure": "a calculated one from the Alexandria database"}, "ground_state": {"method": "r²SCAN+rVV10", "program": "dft", "energy_above_hull_meV_per_atom": 78, "magnetic_order": "none"}, "notes_on_the_results": {"notes": ["The plasma frequency is 1.64 eV at 3° from c, 0.69 along b and 0.41 at 3° from the normal to the bc plane, with a root mean square of 1.05. On their own k-mesh, these sums have 0.057 states per eV and atom at the Fermi level.", "The resistivity times λ is 135 × 10⁻¹⁶ Ω m² at 3° from c, 349 along b and 901 at 3° from the normal to the bc plane, with a harmonic mean of 264.", "In this method it has few carriers, whose number rests on a slight overlap of the bands, so these figures are only rough.", "The remaining notes are on the crystal's structure and ground state.", "The ground state's bands, in r²SCAN+rVV10, touch or overlap only slightly, and that functional can close a real gap."]}, "run_times": {"this_property": ["r²SCAN+rVV10 single point with band energies, 17 runs (9 atoms, 243 k-points): from 14 s (bands at 112 k-points) to 73 s (bands at 2,761 k-points) on 16 vCPUs, summing to 11 min.", "BoltzTraP2, band interpolation and Boltzmann transport, 4 runs (9 atoms): from 3 s (3 bands, 112 irreducible k-points) to 19 s (4 bands, 2,119 irreducible k-points) on 4 vCPUs (AMD EPYC), summing to 31 s.", "BoltzTraP2, band interpolation and Boltzmann transport, 2 runs (9 atoms, 4 bands): 97 s (5,521 irreducible k-points) and 13 min (15,281 irreducible k-points) on 32 vCPUs.", "Together these used 11 vCPU-hours."]}}